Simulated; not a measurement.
{"formula": "SrCeO3", "space_group": "Pnma", "property": "Raman spectrum", "method": {"name": "harmonic modes at Γ, from force constants, Born charges and Raman tensors by perturbation theory in r²SCAN, with Placzek's formula for a powder's areas at 532 nm and 300 K, off resonance", "program": "The DFT code, with our own scripts for the modes, their symmetries and their areas", "known_error": "In our tests on 40 insulators, half of 110 measured Raman lines were met within 1.4%, and nine in ten within 7%; the line of largest area was the one that is measured strongest in 8 of 10 crystals (whose spectra we took from memory), and no efficiency was set against a measured one."}, "notes": ["Strongest means of largest area. Widths aren't calculated, and a narrow line may stand taller.", "Only a few kinds of bond are examined in naming a mode's motion, so it may also stretch others.", "The remaining notes are on the crystal's structure and ground state.", "The gap in r²SCAN is typically 20 to 30% too narrow, by our tests."], "caution": "Some of these results are doubtful; see the notes after them.", "values": {"lines_allowed_by_symmetry": 24, "strongest_line_cm-1": 316, "strongest_line_percent_of_area": 20, "strongest_line_efficiency_1e-9_per_cm_per_sr": 180, "total_efficiency_1e-9_per_cm_per_sr": 910, "lines": [{"frequency_cm-1": 99, "symmetry": "Ag", "area_percent_of_strongest": 28, "kinetic_energy_and_motion": "Sr 51%, O 49%"}, {"frequency_cm-1": 101, "symmetry": "B3g", "area_percent_of_strongest": "<1", "kinetic_energy_and_motion": "Sr 81%, O 19%"}, {"frequency_cm-1": 109, "symmetry": "B1g", "area_percent_of_strongest": "<1", "kinetic_energy_and_motion": "O 51%, Sr 49%"}, {"frequency_cm-1": 116, "symmetry": "Ag", "area_percent_of_strongest": "<1", "kinetic_energy_and_motion": "Sr 93%"}, {"frequency_cm-1": 119, "symmetry": "B2g", "area_percent_of_strongest": 10, "kinetic_energy_and_motion": "Sr 98%"}, {"frequency_cm-1": 140, "symmetry": "B2g", "area_percent_of_strongest": 40, "kinetic_energy_and_motion": "Sr 92%"}, {"frequency_cm-1": 156, "symmetry": "B1g", "area_percent_of_strongest": 4, "kinetic_energy_and_motion": "O 55%, Sr 45%"}, {"frequency_cm-1": 182, "symmetry": "Ag", "area_percent_of_strongest": 44, "kinetic_energy_and_motion": "Sr 53%, O 47%"}, {"frequency_cm-1": 198, "symmetry": "B2g", "area_percent_of_strongest": 5, "kinetic_energy_and_motion": "O 94%"}, {"frequency_cm-1": 225, "symmetry": "B3g", "area_percent_of_strongest": 4, "kinetic_energy_and_motion": "O 82%, Sr 18%"}, {"frequency_cm-1": 236, "symmetry": "Ag", "area_percent_of_strongest": 41, "kinetic_energy_and_motion": "O 99%"}, {"frequency_cm-1": 268, "symmetry": "B1g", "area_percent_of_strongest": 11, "kinetic_energy_and_motion": "O 96%"}, {"frequency_cm-1": 276, "symmetry": "B2g", "area_percent_of_strongest": "<1", "kinetic_energy_and_motion": "O 97%"}, {"frequency_cm-1": 313, "symmetry": "Ag", "area_percent_of_strongest": 54, "kinetic_energy_and_motion": "O 98%"}, {"frequency_cm-1": 316, "symmetry": "B3g", "area_percent_of_strongest": 100, "kinetic_energy_and_motion": "O 100%; stretches Ce–O"}, {"frequency_cm-1": 323, "symmetry": "Ag", "area_percent_of_strongest": 67, "kinetic_energy_and_motion": "O 100%; stretches Ce–O"}, {"frequency_cm-1": 324, "symmetry": "B1g", "area_percent_of_strongest": 30, "kinetic_energy_and_motion": "O 100%; stretches Ce–O"}, {"frequency_cm-1": 341, "symmetry": "B2g", "area_percent_of_strongest": 12, "kinetic_energy_and_motion": "O 99%"}, {"frequency_cm-1": 347, "symmetry": "B3g", "area_percent_of_strongest": "<1", "kinetic_energy_and_motion": "O 100%"}, {"frequency_cm-1": 363, "symmetry": "Ag", "area_percent_of_strongest": 39, "kinetic_energy_and_motion": "O 100%"}, {"frequency_cm-1": 399, "symmetry": "B2g", "area_percent_of_strongest": 11, "kinetic_energy_and_motion": "O 100%"}, {"frequency_cm-1": 586, "symmetry": "B1g", "area_percent_of_strongest": "<1", "kinetic_energy_and_motion": "O 98%; stretches Ce–O"}, {"frequency_cm-1": 638, "symmetry": "B2g", "area_percent_of_strongest": "<1", "kinetic_energy_and_motion": "O 100%; stretches Ce–O"}, {"frequency_cm-1": 657, "symmetry": "B3g", "area_percent_of_strongest": "<1", "kinetic_energy_and_motion": "O 100%; stretches Ce–O"}], "optical_modes_by_where_symmetry_allows_them": {"Raman": "7Ag + 5B1g + 7B2g + 5B3g", "infrared": "9B1u + 7B2u + 9B3u", "neither Raman nor infrared": "8Au"}, "mean_electronic_permittivity": 4.76}, "structure": {"cell": {"a": 6.172, "b": 8.599, "c": 6.008}, "sites": [["Sr", "4c", 0.0479, 0.25, 0.4864], ["Ce", "4a", 0, 0, 0], ["O", "4c", 0.4542, 0.25, 0.6083], ["O", "8d", 0.2015, 0.5585, 0.7009]], "relaxed_in": "r²SCAN", "starting_structure": "a calculated one from the Materials Project"}, "ground_state": {"method": "r²SCAN", "program": "dft", "energy_above_hull_meV_per_atom": 21, "magnetic_order": "none"}, "notes_on_the_results": {"notes": ["The line at 323 cm⁻¹ is 67% as strong as the strongest, so the calculation's error could make them change places.", "In the vibration at 316 cm⁻¹, with the largest move of an atom taken as 0.1 Å, the first-order changes of length include −0.09 to +0.09 Å for Ce–O (2.24 to 2.26 Å long, and changing most at 2.26) and −0.02 to +0.02 Å for Sr–O (2.50 to 2.84 Å long, and changing most at 2.84).", "For the three strongest lines, the sites with at least 15% of the kinetic energy are: O1 (66%) and O2 (34%) in the B3g line at 316 cm⁻¹; O2 (96%) in the Ag line at 323 cm⁻¹; O1 (53%) and O2 (45%) in the Ag line at 313 cm⁻¹. An element's sites are numbered in the structure's order.", "With a least direct gap of only 2.58 eV in r²SCAN, the Raman strengths are rough, and in our test a gap of 1.2 eV gave ZnO the wrong strongest line. They grow fast as a gap narrows, so any error in the gap shows in them, and a laser of 2.33 eV that is near the real gap, or above it, gives other strengths, by resonance.", "A separate calculation of its harmonic spectrum, by frozen waves, found no imaginary mode at its own wavevectors.", "The remaining notes are on the crystal's structure and ground state.", "Learned potentials relaxed some other structures of this formula and put them higher, and DFT didn't calculate them, so one may still be lower."]}, "run_times": {"this_property": ["r²SCAN DFPT Γ-point phonons, permittivity and Born charges with their ground state (20 atoms, 72 k-points, 288-point k-mesh for the field's response in a reduced basis): 2.1 min on one H100 GPU.", "r²SCAN DFPT Raman tensors and χ⁽²⁾ with their ground state (20 atoms, 48 k-points, 4×4×4 k-mesh for the field's response in a reduced basis): 17 min on 16 vCPUs (Intel Xeon).", "Together these used 4.6 vCPU-hours and 2.1 min of an H100."]}}